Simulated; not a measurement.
{"material": "amorphous As₃₇Se₆₃", "nominal_atomic_percent": {"As": 37.0, "Se": 63.0}, "how_its_cells_were_made": "A learned potential (a NEP) cooled 6 melts of about 100 atoms (starting temperature 1200 K) at 0.7 K/ps, under 0.3 GPa, and another, PET-MAD, annealed them. VASP, in r²SCAN+rVV10 without spin, then relaxed each glass's atoms and volume at 0 K. The melts were cooled under a load, which was chosen to bring six trial glasses near their measured densities. So fast a quench leaves more disorder than a real glass has, and the composition may really crystallise or unmix.", "cell": "Number 6 of 6. One cell's values scatter about the glass's.", "atoms_in_the_cell": {"As": 38, "Se": 64}, "structure": {"method": "A learned potential's quench, last relaxed in r²SCAN+rVV10 by our DFT code.", "cubic_cell_side_angstrom": 14.447, "positions_angstrom": {"As": [[10.0, 8.21, 3.65], [2.54, 6.97, 10.84], [3.21, 2.17, 7.86], [7.29, 1.18, 11.95], [6.51, 2.31, 5.51], [0.5, 5.8, 5.48], [8.22, 0.04, 7.18], [1.53, 11.39, 12.15], [2.56, 12.34, 0.72], [11.35, 4.41, 9.47], [10.27, 9.39, 8.88], [12.19, 2.82, 12.45], [12.54, 10.46, 3.29], [5.13, 4.96, 12.17], [7.57, 4.5, 2.78], [8.67, 10.9, 11.87], [6.71, 8.5, 8.92], [4.77, 13.35, 10.7], [3.61, 1.33, 4.17], [2.41, 6.94, 0.08], [12.97, 14.05, 3.47], [6.71, 12.51, 4.66], [11.79, 12.53, 8.06], [1.76, 12.63, 4.25], [3.96, 4.83, 4.52], [13.9, 9.91, 9.7], [13.98, 6.11, 1.66], [9.36, 11.22, 0.55], [10.47, 14.42, 10.9], [12.01, 6.82, 7.29], [11.37, 2.76, 3.36], [7.23, 6.34, 14.08], [6.35, 1.07, 1.62], [1.36, 0.41, 8.22], [6.02, 9.14, 5.45], [13.74, 1.68, 1.13], [2.5, 2.23, 11.28], [5.1, 10.43, 2.36]], "Se": [[14.38, 9.54, 12.01], [8.59, 2.37, 6.75], [5.03, 7.92, 7.28], [8.91, 0.37, 13.56], [1.8, 5.19, 1.65], [0.37, 8.12, 0.55], [9.36, 8.76, 11.02], [8.8, 13.56, 4.91], [6.35, 10.91, 8.99], [12.37, 0.43, 12.34], [9.29, 2.09, 10.87], [4.81, 7.33, 11.59], [4.45, 1.96, 9.9], [8.59, 8.45, 7.41], [6.09, 7.22, 3.89], [2.19, 3.2, 4.84], [14.4, 7.31, 7.26], [1.87, 5.48, 12.61], [3.07, 10.4, 13.75], [5.29, 4.99, 0.18], [11.43, 12.46, 2.47], [7.88, 13.28, 0.55], [13.75, 3.2, 3.04], [4.75, 13.92, 13.08], [4.45, 2.52, 2.27], [7.42, 10.77, 3.07], [8.28, 2.15, 2.67], [13.93, 12.69, 5.19], [14.2, 3.18, 13.72], [11.39, 8.88, 1.78], [5.16, 10.94, 11.08], [1.3, 0.24, 10.6], [10.98, 6.0, 4.17], [11.86, 6.77, 9.72], [1.44, 11.05, 2.45], [11.61, 0.93, 4.94], [7.79, 9.76, 13.86], [8.81, 5.16, 4.77], [5.53, 4.32, 6.42], [5.2, 8.08, 1.88], [11.41, 0.37, 8.63], [2.71, 6.73, 5.35], [4.07, 10.18, 4.52], [7.55, 5.03, 12.05], [7.13, 13.86, 10.33], [1.77, 0.23, 2.99], [3.01, 13.16, 7.63], [3.46, 1.49, 13.35], [1.85, 11.16, 7.16], [13.3, 3.38, 10.37], [8.96, 5.63, 1.2], [9.65, 11.73, 8.89], [11.29, 1.62, 1.22], [13.33, 12.22, 9.92], [11.09, 9.79, 5.14], [13.82, 7.21, 3.84], [5.83, 0.35, 6.87], [0.64, 12.91, 13.82], [1.84, 9.95, 9.15], [10.71, 11.54, 13.05], [11.98, 4.39, 7.14], [3.5, 5.45, 9.21], [1.75, 4.05, 8.44], [5.38, 13.76, 3.02]]}}, "density": {"method": "The volume that VASP's r²SCAN+rVV10 gave after the learned potential's quench.", "known_error": "It was about 4% under the measured density in 32 chalcogenide glasses and films.", "g_per_cm3": 4.35}, "thermal_conductivity": {"method": "Calculated by the harmonic theory of Allen and Feldman, in r²SCAN+rVV10 without spin, by our plane-wave PAW DFT code. That relaxed the cell's atoms again at its volume, to 0.003 eV/Å, and found its force constants by perturbation theory, at 300 eV and Γ. They were interpolated to 4×4×4 wavevectors, with the long-ranged forces of the Born charges. A mode's diffusivity sums its couplings to the others by the heat flux, and we gave that sum's delta function a Gaussian's standard deviation of 0.37 meV, which is four spacings of the lower half of the modes. The modes have Bose–Einstein statistics, and the structure is frozen at every temperature. Anharmonicity, the long free paths of sound waves, any electrons' heat and a film's interfaces are left out.", "known_error": "It usually reads low, and it failed its check on changes. For about 35 chalcogenide glasses and films at room temperature, it gave a median of about 0.75 of the measured value, and 0.6 to 1.15 for eight in ten. Most bulk selenides read about 0.7, as did Ge₂Sb₂Te₅, the best-measured film, while one laboratory's films and two Te-rich glasses mostly read high. It followed the changes among bulk Ge–Ga–Se glasses, but among like tellurides it did worse than assuming none. Other temperatures are unchecked, and many such glasses soften or crystallise below 600 K.", "cautions": ["Some of these results are doubtful; see the notes after them."], "at_300_k_w_per_m_k": 0.144, "along_x_y_and_z_at_300_k_w_per_m_k": [0.136, 0.148, 0.148], "by_temperature_w_per_m_k": {"100 K": 0.127, "150 K": 0.136, "200 K": 0.14, "250 K": 0.143, "300 K": 0.144, "400 K": 0.145, "500 K": 0.146, "600 K": 0.146}, "notes_on_the_results": {"cautions": ["In this cell, some interpolated modes away from Γ are imaginary, and are left out."]}}, "dielectric_response": {"method": "Perturbation theory in r²SCAN+rVV10 by our DFT code, on one shifted k-point, with the ions' part from the harmonic modes at Γ. One soft mode can dominate that part in a cell.", "known_error": "These weren't checked against measurements, and defect levels in a quenched cell's gap can inflate them. In 99 chalcogenide cells the electronic constant was a median 6% above that of a method in VASP, and the static one 9%.", "electronic_dielectric_constant": 8.19, "static_dielectric_constant": 11.8, "mean_born_charges_e": {"As": 1.88, "Se": -1.12}}, "run_times": ["r²SCAN+rVV10 relaxation, perturbation theory with a field and Allen–Feldman sums in our DFT code (102 atoms): 1,228 s on 16 vCPUs (AMD EPYC)."]}